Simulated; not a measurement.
{"formula": "RbNa2Cu3As2", "space_group": "R-3m", "property": "relaxed structure and formation energy", "method": {"name": "r²SCAN", "program": "dft", "known_error": "On compounds other than oxides and halides in our tests, it missed measured formation enthalpies by 0.06 eV per atom and volumes by 1.6% on average. Its competing phases and elements may have used any of our builds. Put on one zero, their energies agreed within 0.13 meV per atom in nine of ten, but about one magnetic run in fifty ended in another state."}, "notes": ["A learned potential took the relaxation's first steps, and DFT finished it. No distortion of lower symmetry was looked for, except any that an order of spins or orbitals brings, so the crystal may be unstable against one.", "The hull is built from a list of measured and predicted phases of these elements, in the same method. Most of those were relaxed by a learned potential and then loosely by DFT, which in a few left the potential's cell as it was.", "In our tests the cohesive energies of 22 transition metals missed by 0.4 eV per atom on average, and a compound carries its elements' errors in proportion.", "The formation energy is relative to bcc Rb, bcc Na, fcc Cu and black As (not its usual form).", "Our list of phases has no other structure of this formula, so none was compared."], "caution": "Some of these results are doubtful; see the notes after them.", "values": {"formation_energy_eV_per_atom": -0.396, "energy_above_hull_meV_per_atom": 0, "cohesive_energy_eV_per_atom": 2.94, "band_gap_eV": 0.64, "gap_is_direct": true, "least_direct_gap_eV": 0.64, "density_g_per_cm3": 4.54, "volume_Å3_per_atom": 21.59, "magnetic_order": "none", "dimensions_of_bonding": 3, "is_polar": false, "nearest_neighbours_Å": {"Cu–As": 2.35, "Na–As": 3.09, "Rb–As": 3.53}, "neighbours": {"Rb": "6 As at 3.53 Å [RbAs₆ octahedron, angles 82 to 98°]", "Na": "4 As (3 at 3.09 and 1 at 3.47 Å), 6 Cu at 3.18 Å and 1 Na at 3.45 Å", "Cu": "2 As at 2.35 Å (180° apart) and 4 Cu at 2.68 Å", "As": "3 Cu at 2.35 Å, 4 Na (3 at 3.09 and 1 at 3.47 Å) and 3 Rb at 3.53 Å"}, "shortest_distances_of_other_pairs_Å": {"Rb–Na": 3.55, "Rb–Cu": 3.81}, "lowest_mixture_of_other_formulas": [{"formula": "Na2CuAs", "space_group": "Cmcm", "share_of_atoms": 0.5, "formation_energy_eV_per_atom": -0.467, "structure_is_from": "the Materials Project"}, {"formula": "RbAs", "space_group": "P2_12_12_1", "share_of_atoms": 0.25, "formation_energy_eV_per_atom": -0.569, "structure_is_from": "the Materials Project"}, {"formula": "Cu", "share_of_atoms": 0.25}], "energy_above_that_mixture_meV_per_atom": -20}, "structure": {"cell": {"a": 5.352, "c": 20.884}, "sites": [["Rb", "3a", 0, 0, 0], ["Na", "6c", 0, 0, 0.4173], ["Cu", "9d", 0.5, 0, 0.5], ["As", "6c", 0, 0, 0.2512]], "relaxed_in": "r²SCAN", "before_relaxation": {"source": "a calculated one, made by putting other elements into a structure from the Materials Project or the Crystallography Open Database and relaxing it with the learned potential PET-OMat", "space_group": "R-3m", "cell": {"a": 5.46, "c": 20.515}, "sites": [["Rb", "3a", 0, 0, 0], ["Na", "6c", 0, 0, 0.4173], ["Cu", "9d", 0.5, 0, 0.5], ["As", "6c", 0, 0, 0.2529]]}}, "notes_on_the_results": {"notes": ["With a gap as narrow as this crystal's, r²SCAN can put the wrong valley lowest, as it does in Ge.", "Through its 4 As, Na shares edges with 3 Na, and corners with 6 Na (Na–As–Na 120°). That count leaves out Rb and Cu.", "The relaxed crystal is itself among the listed phases, one built by analogy with a form of RbNa₂Cu₃P₂.", "No moments survive from a start with parallel spins.", "The band gap is direct, at the zone-boundary point k = (0, 0, 1.5). Here k is in the reciprocal axes of the conventional cell.", "At its size, the gap in r²SCAN is typically 20 to 40% too narrow, by our tests, and can be under half the real one."]}, "run_times": {"relaxation_and_ground_state": ["The learned potential PET-MAD, first guess at the structure, which DFT may not use (8 atoms): 16 s on 4 vCPUs (AMD EPYC).", "r²SCAN single point, 3 runs (8 atoms): from 12 s (256 k-points) to 14 s (245 k-points) on 4 vCPUs (Intel Xeon), summing to 40 s.", "r²SCAN relaxation (8 atoms, 128 k-points, 6 steps): 22 s on 4 vCPUs (Intel Xeon).", "r²SCAN single point with band energies, 2 runs (8 atoms, 196 k-points): 10 s (bands at 12 k-points) and 23 s (bands at 91 k-points) on 4 vCPUs (Intel Xeon).", "Together these used 7.4 vCPU-minutes."]}}